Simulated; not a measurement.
{"step": "CNH* → NH* + C*", "face": "γ-TiAl(110)", "about": "Part of a network of reactions for the thermal atomic layer deposition of TiAl on itself. The slab was cut from the crystal at rev-vdW-DF2's lattice (a = 2.808, c = 4.064 Å), and is 8.4 Å thick, with its lowest 57% of atoms held and Al outermost. Its indices are those of the usual four-atom cell, whose a is √2 times that one. In rev-vdW-DF2 it had the lowest surface energy, by only 1 to 3%, of 8 endings of 5 low-index faces that aren't polar, each in its smallest cell, at chemical potentials midway between those of the film's equilibria with its two neighbouring solids. In rev-vdW-DF2's tests of this slab with Cl, CO and an adatom, a finer k-mesh than the energies' moved an energy of adsorption by up to 0.02 eV (1.3%), a wider cell (where the site was the same) by 0.02 eV (1.4%), and more held layers by 0.09 eV (6.0%), where the percentages are of those energies' mean size. The film is taken to be this form of the crystal, though it may grow in another, or be amorphous. The clean slab has no moment in rev-vdW-DF2, but r²SCAN+rVV10 has a magnetic state that is 5 meV an atom lower, which isn't used.", "method": "Plane-wave PAW DFT in our DFT code. rev-vdW-DF2 made the structures and vibrations, from starts that learned potentials proposed, and r²SCAN+rVV10, optB88-vdW and RPBE are single points on those structures. optB88-vdW is close kin to rev-vdW-DF2, so their agreement shows little, and RPBE has no dispersion, so it binds large fragments too weakly. A star marks what is adsorbed. Each fragment is alone in its cell on a clean face, where a film that grows is crowded and rough. Energies are electronic, with no zero-point energy unless they say so. The slab is Al48Ti36, with its lowest 48 atoms held, in a cell of 1.37 nm² by 22.5 Å, with a dipole correction. Its k-mesh is 2×2 shifted for structures and 3×3 for energies, which are extrapolated from a Gaussian smearing of 0.2 eV. Each energy had a search for lower electronic states. rev-vdW-DF2's also tested for a magnet, and the other methods have spin only where it found one. Wavenumbers are with the slab held still, so by the reduced mass the stretch of a bond to one of its atoms is too low, by up to about half where that atom is much the lighter. Reactants and products are each at their lowest found, and apart, from runs that aren't among those timed here. Atoms count as bonded within 1.22 times the sum of their covalent radii plus 0.1 Å, and hollows of different stacking aren't told apart.", "search": "The learned potential PET-MAD began 18 scans and 40 guesses with the bonds half made, and refined the lowest, which it also tried at 24 other places. Another learned potential climbed from 32 copies of the lowest tops. DFT tried 1 of the lowest paths, and a lower one may exist. Moves between sites and conformers are taken to be faster than the step. One calculator jumped between all these structures, which is the likely cause of any warning on its trajectory's energy.", "known_errors": ["Against 15 barriers of small molecules on Ru, Rh, Ir and NiAl, derived from measurements (three are those of functionals that match molecular beams, one of them RPBE), the mean absolute error was 0.41 eV (46% of the mean size) in rev-vdW-DF2, 0.50 (55%) in r²SCAN+rVV10, 0.35 (39%) in optB88-vdW and 0.16 (18%) in RPBE. On average rev-vdW-DF2 put the 7 from the gas 0.56 eV (77%) too low, the 5 splittings on the surface 0.29 eV (31%) too low and the 3 recombinations 0.28 eV (22%) too high. In rev-vdW-DF2, 29 differences between them of over 0.2 eV (0.87 on average) were 58% off, and 86% had the right sign. So rev-vdW-DF2 missed our pass mark (0.2 eV and 25%, with differences under 50% off and 85% right in sign). RPBE met it. Trends between faces are barely tested. No measured case had a halogen, a precursor or a large ligand, or was on Mo or a silicide.", "A random 162 steps were searched again on PET-MAD alone, about three times as hard and from another seed. In rev-vdW-DF2 its top was over 0.1 eV lower (about 14% of a typical barrier) in 24, and that much higher in 11. Only 10 of the lower ones were converged saddles that lead to the products, and those were at most 0.5 eV lower.", "As a test of the program alone, VASP made r²SCAN+rVV10 single points on the same structures for 1099 steps of smaller fragments without spin. Its barriers differed from our DFT code's by a mean 0.004 eV (0.6% of their mean size), and by at most 0.03."], "outcome": "The top is a saddle that was converged on DFT's forces, with a negative curvature along its mode. DFT relaxations from its two sides gave the structures before and after it. Those could stop at 0.05 eV/Å, so either may be a shelf and no true minimum.", "top_above_the_reactants_eV": {"rev-vdW-DF2": 0.66, "r²SCAN+rVV10": 0.66, "optB88-vdW": 0.6, "RPBE": 0.75, "range": "0.15 eV, 22% of their mean size (0.06 eV without RPBE)"}, "reaction_energy_eV": {"rev-vdW-DF2": -0.99, "r²SCAN+rVV10": -1.13, "optB88-vdW": -1.07, "RPBE": -0.82, "range": "0.31 eV, 31% of their mean size (0.14 eV without RPBE)", "signs": "agree"}, "rates": {"about": "By transition-state theory, at kT/h over the highest in free energy of the top and the two sides, with no tunnelling, diffusion or count of equivalent paths. Where two fragments meet, a constant is per site, and is to be multiplied by both coverages. The adsorbate's atoms vibrate harmonically on a rigid slab, with imaginary modes and those under 50 cm⁻¹ raised to that, which understates the entropy of what is loosely bound.", "°C": [200, 300, 400], "forward": {"rev-vdW-DF2_zero_point_change_to_the_top_eV": -0.06, "rev-vdW-DF2_prefactor_over_the_top_at_300_°C_per_s": "5.7e+12", "log10_rate_constant_per_s": {"rev-vdW-DF2": [6.3, 7.5, 8.3], "r²SCAN+rVV10": [6.3, 7.5, 8.3], "optB88-vdW": [6.9, 8.0, 8.7], "RPBE": [5.4, 6.7, 7.6], "range": [1.5, 1.3, 1.1], "range_without_RPBE": [0.6, 0.5, 0.4]}}, "backward": {"rev-vdW-DF2_zero_point_change_to_the_top_eV": -0.01, "rev-vdW-DF2_prefactor_over_the_top_at_300_°C_per_s": "6.5e+12", "log10_rate_constant_per_s": {"rev-vdW-DF2": [-4.7, -1.6, 0.5], "r²SCAN+rVV10": [-6.2, -2.8, -0.5], "optB88-vdW": [-4.9, -1.8, 0.4], "RPBE": [-3.8, -0.9, 1.2], "range": [2.4, 1.9, 1.7], "range_without_RPBE": [1.5, 1.2, 1.0]}}}, "in_rev-vdW-DF2": {"apart": {"CNH*": "C to 2 Al and 2 Ti; N to 1 Al and 1 Ti", "C*": "C to 2 Al and 2 Ti", "NH*": "N to 2 Al and 2 Ti"}, "along_the_path": {"before": {"eV_against_the_top_on_the_structures_mesh": -0.65, "parting_C1–N2_Å": 1.37, "bonded": "C to 2 Al and 2 Ti; N to 1 Al and 1 Ti"}, "top": {"eV_against_the_top_on_the_structures_mesh": 0.0, "parting_C1–N2_Å": 1.94, "bonded": "C to 2 Al and 2 Ti; N to 2 Al and 1 Ti"}, "after": {"eV_against_the_top_on_the_structures_mesh": -0.79, "parting_C1–N2_Å": 2.65, "bonded": "C to 2 Al and 2 Ti; N to 2 Al and 1 Ti"}}, "at_the_top": {"bonds_to_the_slab_Å": {"C1–Ti(s)": [1.99, 2.0], "C1–Al(s)": [2.04, 2.17], "N2–Al(s)": [1.89, 1.93], "N2–Ti(s)": [2.48]}, "own_bonds_Å": {"N2–H3": 1.02}, "bader_charge_e": -2.91, "bader_charges_e": {"C1": -1.67, "N2": -1.62, "H3": 0.38}, "work_function_eV": {"clean": 4.29, "with_it": 4.07}, "d_band_centre_of_the_bonded_atoms_when_clean_eV": 1.13, "largest_move_of_a_slab_atom_Å": 0.29, "wavenumbers_cm-1": "443i 312 448 475 492 522 755 873 3401", "structure_Å": "C1 0.00 0.00 0.08; N2 -1.27 -1.26 0.83; H3 -0.78 -1.37 1.72; Ti(s) 0.01 -1.46 -1.28; Ti(s) -0.06 1.48 -1.26; Al(s) 2.04 0.01 0.10; Al(s) -2.15 0.25 0.14; Al(s) -2.02 -2.84 0.01"}}, "run_times": ["a search for a fragment's poses with the learned potential PET-MAD (87 atoms): 177 s on 16 vCPUs (AMD EPYC).", "a search for a step's saddles with the learned potential PET-MAD (87 atoms): 403 s on 16 vCPUs (AMD EPYC).", "rev-vdW-DF2 search for a saddle and its ends in our DFT code, with the learned potential PET-MAD choosing the steps (87 atoms): 260 s on 16 vCPUs (AMD EPYC).", "rev-vdW-DF2 relaxation of a slab in our DFT code (84 atoms): 24 s on 16 vCPUs (AMD EPYC).", "rev-vdW-DF2 single point on a slab in our DFT code, with a search for lower electronic states, 3 runs (84 to 87 atoms): 16 to 310 s each on 16 vCPUs (AMD EPYC).", "r²SCAN+rVV10 single point on a slab in our DFT code, with a search for lower electronic states, 2 runs (84 to 87 atoms): 80 to 135 s each on 16 vCPUs (AMD EPYC).", "optB88-vdW single point on a slab in our DFT code, with a search for lower electronic states, 2 runs (84 to 87 atoms): 35 to 40 s each on 16 vCPUs (AMD EPYC).", "RPBE single point on a slab in our DFT code, with a search for lower electronic states, 2 runs (84 to 87 atoms): 23 to 67 s each on 16 vCPUs (AMD EPYC).", "searches for saddles and their ends with a learned potential, and not DFT (87 atoms): 6 s on one shared H100.", "rev-vdW-DF2 force constants of an adsorbate by finite differences in our DFT code (87 atoms): 217 s on 16 vCPUs (AMD EPYC)."]}